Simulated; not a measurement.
{"material": "amorphous SiO₂/largely crystalline HfO₂ with an oxide layer of 75% Sn and 25% Nb", "family": "dipole layers between amorphous silica and largely crystalline hafnia", "design": {"dopant": "Sn", "codopant": "Nb", "share": 25}, "added_cations_1e14_per_cm2": {"Nb": 1.81, "Sn": 5.44}, "method": "Learned potentials made this structure. NEP89 quenched the two films, and PET-MAD relaxed them, and then, with every mass set to 25 u, melted the middle of the stack at 5000 K, held it at 3200 K for 4.5 ps, cooled it to 1400 K in 9 ps and then to 100 K, and relaxed it. r²SCAN at 500 eV (PAW, Γ point, dipole correction) then relaxed it for up to 12 steps, towards 0.12 eV/Å. Atoms tagged 0 stayed where the potentials put them, and those tagged 2 moved as one body. The undoped stacks' and crystalline oxides' values were calculated beforehand in the DFT code, with the same PAW files. A threshold shift is the vacuum step of a blank, which is the same stack with a layer of HfO₂, less this stack's.", "check_against_measurements": "This method missed its check: for six elements, differences between mean shifts were 0.32 V off, where 0.25 was allowed and predicting no change gives 0.44. That supports a large change's direction, and not its size. The other quantities are unchecked. No measured shift was compared for Nb. No measured shift was compared for Sn.", "limits": "There is no silicon channel, gate metal or fixed charge, and the layer was put at the interface by hand. The potentials have no explicit long-range electrostatics. PET-MAD's energies favour large dipoles more than r²SCAN's do, so it probably exaggerates differences between layers. The slab's free faces can set its gap. The melt's height is fixed by an assumed volume for each oxide, which the added thickness mostly repeats.", "note": "This is one small glass. Its step scatters from glass to glass by 0.6 to 1.2 V, depending on the layer, so only the mean of many is a prediction. A state's shares are as the DFT code divides it among the atoms, and another division would give other shares.", "zero_of_the_shifts": "The blank only adds HfO₂ to HfO₂, which should shift nothing, yet its vacuum step lies 0.26 ± 0.05 V from that of the stack with no layer, for an unknown cause. So the zero of these shifts is unsure by about that much, and those from the blank were mostly more negative than the measured ones. This layer's mean shift is negative from the blank and positive from the stack with no layer, so the calculation doesn't show which way it moves a threshold.", "threshold_shift_of_all_cells_V": {"mean": -0.129, "standard_error": 0.076, "cells": 112, "mean_from_the_stack_with_no_layer": 0.129}, "r2SCAN": {"vacuum_step_hafnia_less_silica_eV": -1.749, "slab_gap_eV": 3.445, "highest_filled_state_shares": {"O": 0.95, "Si": 0.0, "Hf": 0.02, "Nb": 0.0, "Sn": 0.02}, "lowest_empty_state_shares": {"O": 0.34, "Si": 0.01, "Hf": 0.04, "Nb": 0.57, "Sn": 0.04}, "threshold_shift_V": 0.156, "largest_force_left_eV_per_angstrom": 0.102, "dopants": {"Nb": {"effective_coordination_number": 4.78, "oxygen_bond_angstrom": 1.932, "share_of_its_oxygens_on_Si": 0.36, "share_of_its_oxygens_on_Hf": 0.27}, "Sn": {"effective_coordination_number": 5.2, "oxygen_bond_angstrom": 2.037, "share_of_its_oxygens_on_Si": 0.12, "share_of_its_oxygens_on_Hf": 0.72}}, "Si_O_Si_bridges": 44, "oxygens_on_one_Si": 8, "O_O_bonds": 0}, "structure_from_the_learned_potentials": {"cell_angstrom": [10.5, 10.5, 29.0], "elements": "O O O Si O Si O Si O O O Si Si O Si O Si O O Si O O O Si Si O O O Si Si O Si O Si O Si O Si O Si O O Si O Si O O O O Si O O O O O O O O O O Si O Si O Si O O O O O Si O O O O O Hf O Hf Hf Hf Hf O O O O Hf O O Hf O O Hf O O Hf O O Hf O O O Hf O O O O Hf O Hf Hf O O O Hf O Hf O Hf O Hf O O Hf O O O O O O O O O O Hf Hf O Hf O Hf O O Hf O O O O O O Nb O O O Sn Nb O O Sn O O O Sn O Sn O O O Sn Sn", "tags": "0001011001011100000101101101110001101010100110110100101011000011010100011111211122112121222222122211211121212212221112121112222121121121221221121111111111111111111111111", "positions_angstrom": [[5.747, 2.725, 7.439], [1.735, 3.892, 5.47], [0.318, 4.396, 7.617], [6.21, 3.17, 8.979], [6.294, 5.914, 7.299], [3.169, 1.831, 12.634], [2.187, 3.148, 12.505], [0.259, 4.372, 5.99], [9.318, 0.576, 5.209], [7.69, 4.937, 11.679], [5.131, 6.697, 5.203], [9.828, 9.677, 10.514], [0.48, 4.971, 9.15], [10.17, 2.278, 12.073], [8.843, 1.992, 5.869], [10.344, 5.91, 5.586], [7.461, 5.685, 8.401], [9.013, 8.357, 5.849], [1.593, 8.544, 7.573], [6.665, 9.155, 10.906], [6.5, 4.325, 5.248], [5.644, 8.839, 9.663], [10.448, 9.788, 12.039], [5.953, 2.95, 5.85], [1.55, 7.93, 9.068], [6.771, 8.117, 12.178], [3.918, 0.04, 8.436], [9.613, 5.465, 9.932], [9.218, 5.528, 11.522], [4.248, 8.938, 8.824], [9.634, 3.344, 5.379], [9.035, 6.769, 6.051], [1.346, 0.962, 8.241], [0.744, 3.438, 11.762], [4.609, 2.112, 11.949], [6.416, 5.857, 5.67], [0.266, 8.561, 9.819], [2.049, 9.017, 6.09], [6.425, 1.904, 9.958], [10.226, 0.905, 8.272], [6.94, 6.399, 9.757], [4.352, 7.884, 7.542], [3.193, 3.701, 6.198], [1.423, 6.307, 9.068], [6.287, 5.364, 10.869], [0.735, 9.336, 5.233], [2.981, 8.386, 9.717], [5.197, 5.961, 11.866], [9.304, 1.963, 7.438], [6.102, 1.564, 11.553], [8.743, 6.346, 7.623], [9.842, 10.011, 7.545], [9.03, 5.511, 16.245], [4.4, 3.028, 5.285], [8.247, 9.294, 10.509], [3.531, 5.275, 6.68], [5.445, 4.23, 9.997], [3.483, 1.193, 14.139], [7.236, 1.981, 5.534], [2.794, 10.474, 6.198], [9.833, 9.723, 5.945], [7.792, 6.409, 5.095], [1.247, 10.323, 12.932], [7.279, 1.969, 12.58], [3.943, 6.858, 6.306], [9.86, 0.653, 9.823], [7.516, 4.09, 8.718], [9.264, 7.041, 12.155], [2.828, 7.73, 5.492], [3.059, 2.506, 7.321], [2.815, 0.906, 7.55], [6.016, 10.457, 11.576], [2.263, 0.261, 19.348], [5.314, 0.262, 19.454], [9.907, 7.756, 14.923], [8.419, 9.915, 13.719], [0.373, 5.571, 23.474], [9.282, 2.09, 15.299], [9.094, 3.936, 18.626], [0.348, 1.316, 19.73], [2.124, 8.235, 22.37], [7.372, 5.572, 23.474], [9.229, 2.776, 20.25], [0.008, 2.405, 18.043], [7.373, 6.824, 21.891], [7.386, 10.324, 18.167], [9.122, 8.235, 22.372], [5.607, 2.698, 20.257], [7.37, 4.1, 22.087], [5.619, 2.984, 22.376], [0.371, 9.35, 22.087], [9.12, 4.424, 23.902], [7.373, 0.319, 23.48], [7.37, 1.573, 21.899], [3.893, 5.51, 17.925], [0.372, 0.318, 23.481], [5.627, 9.672, 23.902], [2.122, 4.422, 23.904], [2.2, 4.187, 17.825], [1.988, 2.632, 20.228], [7.375, 9.353, 22.083], [5.788, 8.031, 20.065], [7.386, 6.588, 19.817], [1.983, 0.217, 16.4], [5.617, 1.616, 23.853], [3.718, 8.273, 18.459], [2.12, 6.864, 23.842], [0.203, 6.527, 16.387], [5.622, 6.867, 23.844], [3.871, 5.571, 23.472], [5.641, 4.062, 18.37], [3.868, 4.098, 22.084], [9.12, 9.67, 23.905], [9.124, 1.614, 23.853], [0.483, 6.495, 19.819], [9.163, 7.956, 20.239], [5.677, 9.126, 18.128], [2.119, 1.612, 23.855], [9.019, 1.415, 13.46], [5.619, 4.426, 23.898], [3.779, 1.592, 19.785], [7.345, 2.731, 18.347], [2.247, 0.66, 11.938], [2.12, 2.981, 22.379], [0.372, 6.823, 21.889], [3.872, 6.824, 21.889], [2.124, 9.669, 23.9], [5.551, 5.487, 19.877], [9.124, 6.865, 23.846], [4.602, 10.062, 16.646], [2.006, 7.91, 20.278], [0.372, 1.571, 21.897], [2.198, 5.411, 19.765], [7.214, 7.076, 14.504], [9.12, 2.983, 22.378], [3.799, 6.705, 19.773], [3.869, 1.572, 21.897], [5.625, 8.235, 22.37], [4.741, 8.931, 14.178], [3.874, 0.319, 23.48], [3.876, 9.351, 22.086], [9.183, 5.436, 20.06], [7.183, 1.282, 19.712], [0.372, 4.098, 22.087], [0.397, 7.708, 18.031], [3.874, 2.935, 18.276], [2.532, 8.287, 16.159], [5.604, 7.442, 16.794], [9.034, 0.288, 20.078], [3.487, 9.988, 15.068], [1.977, 5.668, 16.285], [0.294, 5.086, 18.118], [0.115, 10.252, 18.127], [9.013, 9.255, 18.709], [8.64, 8.098, 13.608], [1.039, 3.795, 10.158], [7.466, 5.227, 18.309], [0.566, 1.626, 16.059], [7.72, 7.776, 18.051], [2.122, 9.267, 13.747], [1.813, 3.1, 16.255], [5.396, 7.215, 13.37], [4.266, 6.1, 14.484], [1.985, 9.302, 17.944], [5.901, 4.599, 16.446], [0.506, 0.751, 14.066], [10.429, 4.771, 12.314], [3.776, 6.692, 16.261], [7.145, 6.14, 16.403]]}, "structure_after_r2SCAN": {"cell_angstrom": [10.5, 10.5, 29.0], "elements": "O O O Si O Si O Si O O O Si Si O Si O Si O O Si O O O Si Si O O O Si Si O Si O Si O Si O Si O Si O O Si O Si O O O O Si O O O O O O O O O O Si O Si O Si O O O O O Si O O O O O Hf O Hf Hf Hf Hf O O O O Hf O O Hf O O Hf O O Hf O O Hf O O O Hf O O O O Hf O Hf Hf O O O Hf O Hf O Hf O Hf O O Hf O O O O O O O O O O Hf Hf O Hf O Hf O O Hf O O O O O O Nb O O O Sn Nb O O Sn O O O Sn O Sn O O O Sn Sn", "tags": "0001011001011100000101101101110001101010100110110100101011000011010100011111211122112121222222122211211121212212221112121112222121121121221221121111111111111111111111111", "positions_angstrom": [[5.747, 2.725, 7.439], [1.735, 3.892, 5.47], [0.318, 4.396, 7.617], [6.172, 3.211, 8.95], [6.294, 5.914, 7.299], [2.847, 1.825, 12.497], [1.897, 3.156, 12.479], [0.259, 4.372, 5.99], [9.318, 0.576, 5.209], [7.519, 4.989, 11.647], [5.131, 6.697, 5.203], [9.668, 9.656, 10.414], [0.37, 4.999, 9.14], [9.829, 2.377, 11.998], [8.843, 1.992, 5.869], [10.344, 5.91, 5.586], [7.461, 5.685, 8.401], [9.013, 8.357, 5.849], [1.593, 8.544, 7.573], [6.531, 9.215, 10.809], [6.5, 4.325, 5.248], [5.556, 8.824, 9.599], [10.116, 9.744, 11.981], [5.953, 2.95, 5.85], [1.481, 7.933, 9.065], [6.582, 8.174, 12.069], [3.918, 0.04, 8.436], [9.487, 5.516, 9.898], [9.041, 5.597, 11.477], [4.167, 8.933, 8.795], [9.634, 3.344, 5.379], [9.035, 6.769, 6.051], [1.346, 0.962, 8.241], [0.475, 3.482, 11.733], [4.263, 2.063, 11.746], [6.416, 5.857, 5.67], [0.178, 8.568, 9.782], [2.049, 9.017, 6.09], [6.279, 1.941, 9.925], [10.226, 0.905, 8.272], [6.9, 6.443, 9.711], [4.352, 7.884, 7.542], [3.193, 3.701, 6.198], [1.335, 6.317, 9.082], [6.163, 5.431, 10.778], [0.735, 9.336, 5.233], [2.912, 8.391, 9.712], [4.997, 6.066, 11.65], [9.304, 1.963, 7.438], [5.809, 1.606, 11.469], [8.743, 6.346, 7.623], [9.842, 10.011, 7.545], [8.529, 5.427, 15.912], [4.4, 3.028, 5.285], [8.086, 9.314, 10.343], [3.531, 5.275, 6.68], [5.364, 4.292, 9.888], [3.162, 1.184, 13.984], [7.236, 1.981, 5.534], [2.794, 10.474, 6.198], [9.833, 9.723, 5.945], [7.792, 6.409, 5.095], [0.892, 10.357, 12.816], [6.879, 2.108, 12.562], [3.943, 6.858, 6.306], [9.802, 0.653, 9.8], [7.516, 4.09, 8.718], [9.059, 7.116, 12.08], [2.828, 7.73, 5.492], [3.059, 2.506, 7.321], [2.815, 0.906, 7.55], [5.867, 10.5, 11.49], [1.742, 0.185, 19.073], [4.836, 0.203, 19.174], [9.469, 7.847, 14.837], [8.07, 10.014, 13.57], [-0.154, 5.496, 23.135], [8.874, 2.105, 15.19], [8.585, 3.857, 18.283], [-0.137, 1.226, 19.43], [1.597, 8.16, 22.031], [6.845, 5.497, 23.135], [8.663, 2.684, 19.904], [-0.428, 2.357, 17.775], [6.846, 6.749, 21.552], [6.908, 10.258, 17.873], [8.595, 8.16, 22.034], [5.1, 2.64, 19.917], [6.844, 4.025, 21.748], [5.092, 2.909, 22.037], [-0.156, 9.275, 21.748], [8.594, 4.349, 23.563], [6.847, 0.244, 23.141], [6.843, 1.498, 21.56], [3.368, 5.454, 17.613], [-0.155, 0.243, 23.142], [5.1, 9.597, 23.563], [1.595, 4.346, 23.565], [1.706, 4.117, 17.524], [1.488, 2.572, 19.897], [6.848, 9.278, 21.744], [5.309, 7.946, 19.763], [6.885, 6.507, 19.494], [1.61, 0.162, 16.209], [5.09, 1.541, 23.514], [3.253, 8.271, 18.253], [1.594, 6.789, 23.503], [-0.29, 6.421, 16.094], [5.095, 6.792, 23.505], [3.344, 5.496, 23.133], [5.131, 3.997, 18.014], [3.342, 4.023, 21.745], [8.593, 9.595, 23.566], [8.597, 1.539, 23.514], [-0.03, 6.407, 19.498], [8.641, 7.883, 19.902], [5.207, 9.059, 17.863], [1.593, 1.536, 23.516], [8.625, 1.517, 13.345], [5.093, 4.351, 23.559], [3.287, 1.521, 19.457], [6.827, 2.661, 17.987], [1.868, 0.695, 11.803], [1.593, 2.906, 22.04], [-0.155, 6.748, 21.55], [3.346, 6.749, 21.55], [1.598, 9.594, 23.561], [5.046, 5.412, 19.528], [8.598, 6.79, 23.507], [4.23, 10.079, 16.429], [1.458, 7.851, 19.928], [-0.155, 1.496, 21.558], [1.691, 5.346, 19.461], [6.838, 7.147, 14.322], [8.593, 2.908, 22.039], [3.299, 6.63, 19.447], [3.342, 1.497, 21.558], [5.098, 8.16, 22.031], [4.392, 8.977, 13.919], [3.347, 0.244, 23.141], [3.35, 9.276, 21.747], [8.668, 5.348, 19.726], [6.705, 1.234, 19.386], [-0.155, 4.023, 21.748], [-0.084, 7.634, 17.723], [3.379, 2.87, 17.95], [2.18, 8.244, 15.914], [5.092, 7.38, 16.524], [8.558, 0.194, 19.753], [3.134, 9.975, 14.879], [1.495, 5.601, 15.951], [-0.21, 5.013, 17.795], [-0.374, 10.19, 17.764], [8.536, 9.181, 18.368], [8.29, 8.201, 13.45], [0.845, 3.802, 10.149], [6.967, 5.153, 17.979], [0.16, 1.528, 15.881], [7.247, 7.7, 17.709], [1.755, 9.279, 13.596], [1.38, 3.028, 15.96], [5.079, 7.289, 13.162], [3.824, 6.145, 14.104], [1.507, 9.192, 17.682], [5.377, 4.627, 16.11], [0.125, 0.779, 13.926], [10.233, 4.847, 12.298], [3.312, 6.576, 15.91], [6.678, 6.126, 16.126]]}, "run_times": ["melt and quench of 2 cells with the learned potential PET-MAD, 64 runs (169 atoms): 3,264 to 5,570 s each on 4 vCPUs (AMD EPYC, Intel Xeon).", "r²SCAN relaxation, 126 runs (169 atoms): 157 to 1,310 s each on 16 vCPUs (AMD EPYC, Intel Xeon).", "HSE06 single point, 3 runs (169 atoms): 434 to 859 s each on 16 vCPUs (AMD EPYC, Intel Xeon)."]}